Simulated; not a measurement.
{"formula": "Rb2CuFeCl6", "space_group": "Fm-3m", "property": "magnetic ground state among collinear orders", "method": {"name": "r²SCAN+U (U = 2.5 eV on Fe)", "program": "dft", "known_error": "On oxides and halides with a U in our tests, it told rightly whether a magnet has a net moment or is an antiferromagnet in 158 of 184, missed measured ordered moments by 0.3 μB on average, and gave an order to 10 of 11 that really have none. Its competing phases and elements may have used any of our builds. Put on one zero, their energies agreed within 0.13 meV per atom in nine of ten, but about one magnetic run in fifty ended in another state."}, "notes": ["The moments are spins alone, and a site's is that within a sphere whose radius is about 0.4 of its atom's shortest bond.", "r²SCAN binds monovalent Cu in halides too weakly against divalent Cu and the metal, by 0.3 to 0.5 eV for each Cu atom in our tests against measurement. So it makes the real CuCl, CuBr and CuI unstable, and halides with less Cu too stable.", "In our tests on five chlorides and bromides, the gap in r²SCAN with a U was up to 1.5 eV too narrow."], "caution": "Some of these results are doubtful; see the notes after them.", "structure": {"cell": {"a": 9.869}, "sites": [["Rb", "8c", 0.25, 0.25, 0.25], ["Cu", "4a", 0, 0, 0], ["Fe", "4b", 0.5, 0.5, 0.5], ["Cl", "24e", 0.2533, 0, 0]], "relaxed_in": "r²SCAN+U (U = 2.5 eV on Fe)", "starting_structure": "a calculated one from the Open Quantum Materials Database"}, "values": {"magnetic_order": "antiferromagnetic", "kind_of_order_is_decided_in_this_method": true, "net_moment_μB_per_formula_unit": 0.0, "site_moments_μB": {"Fe": [3.91, -3.91], "Cl": [0.07, -0.07]}, "list_of_orders": [{"order": "the ground state's order (spins opposed in 2/3 of the Fe–Fe pairs at 6.97 Å)", "energy_meV_per_magnetic_atom": -61}, {"order": "spins opposed in half of the Fe–Fe pairs at 6.97 Å", "energy_meV_per_magnetic_atom": -44}, {"order": "parallel spins", "energy_meV_per_magnetic_atom": 0}, {"order": "no moments", "energy_meV_per_magnetic_atom": 2696}]}, "ground_state": {"method": "r²SCAN+U", "program": "dft", "energy_above_hull_meV_per_atom": 28}, "notes_on_the_results": {"notes": ["By their coarse meshes of k-points, the list's energies can be several meV off.", "Spins are opposed in 2/3 of the Fe–Fe pairs at 6.98 Å and in none at 9.87 Å. The spins form alternating (100) layers, 4.9 Å apart. With its spins parallel, the net moment is 5.00 μB per formula unit, which counts the spin outside the spheres too.", "This is the lowest state found from four collinear starts. The list's distances and energies, per Fe, are from rougher runs with fewer k-points, on the structure relaxed from parallel spins. With the two compared states relaxed and with the full k-points, this state lies 72 meV per Fe below parallel spins. In the list, the state at +2696 is a metal.", "In its magnetic order, a distortion strains the crystal by up to 2.1% and shifts atoms by up to 0.09 Å, which is averaged out in the structure that is given. Before that averaging, Fe has 6 Cl (4 at 2.41 and 2 at 2.47 Å)."]}}